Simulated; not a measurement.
{"formula": "ScZn8", "space_group": "I4/mmm", "property": "relaxed structure and formation energy", "method": {"name": "r²SCAN", "program": "dft", "known_error": "On alloys and other crystals with few anions or none in our tests, it missed measured formation enthalpies by 0.05 eV per atom and volumes by 1.5% on average. Its competing phases and elements may have used any of our builds. Put on one zero, their energies agreed within 0.13 meV per atom in nine of ten, but about one magnetic run in fifty ended in another state."}, "notes": ["A learned potential took the relaxation's first steps, and DFT finished it. No distortion of lower symmetry was looked for, except any that an order of spins or orbitals brings, so the crystal may be unstable against one.", "The hull is built from a list of measured and predicted phases of these elements, in the same method. Most of those were relaxed by a learned potential and then loosely by DFT, which in a few left the potential's cell as it was.", "In our tests the cohesive energies of 22 transition metals missed by 0.4 eV per atom on average, and a compound carries its elements' errors in proportion.", "The states at the Fermi level are averaged over about 0.1 eV.", "A label such as Zn1 counts that element's sites, in the structure's order.", "The formation energy is relative to hcp Sc (ferromagnetic in r²SCAN, unlike the real metal; the moments lower that metal by about 40 meV per Sc atom) and hcp Zn.", "Our list of phases has no other structure of this formula, so none was compared."], "caution": "Some of these results are doubtful; see the notes after them.", "values": {"formation_energy_eV_per_atom": -0.13, "energy_above_hull_meV_per_atom": 89, "cohesive_energy_eV_per_atom": 1.89, "band_gap_eV": 0.0, "states_at_fermi_level_per_eV_per_atom": 0.31, "unenhanced_sommerfeld_coefficient_mJ_per_K2_per_mol_of_atoms": 0.74, "density_g_per_cm3": 6.96, "volume_Å3_per_atom": 15.07, "magnetic_order": "none", "dimensions_of_bonding": 3, "is_polar": false, "nearest_neighbours_Å": {"Zn–Zn": 2.61, "Sc–Zn": 2.81}, "neighbours": {"Sc": "12 Zn (4 at 2.81 and 8 at 2.86 Å) [cuboctahedron]", "Zn1": "10 Zn at 2.65 to 2.88 Å and 2 Sc at 2.86 Å [cuboctahedron]", "Zn2": "11 Zn at 2.61 to 2.82 Å and 1 Sc at 2.81 Å [cuboctahedron]"}, "lowest_mixture_of_other_formulas": [{"formula": "Sc2Zn17", "space_group": "R-3m", "share_of_atoms": 0.869, "formation_energy_eV_per_atom": -0.212, "structure_is_by_analogy": true}, {"formula": "Sc3Zn17", "space_group": "Im-3", "share_of_atoms": 0.131, "formation_energy_eV_per_atom": -0.263, "structure_is_from": "the Materials Project"}], "energy_above_that_mixture_meV_per_atom": 89}, "structure": {"cell": {"a": 8.23, "c": 4.004}, "sites": [["Sc", "2a", 0, 0, 0], ["Zn", "8h", 0.3249, 0.3249, 0], ["Zn", "8i", 0.3416, 0, 0]], "relaxed_in": "r²SCAN", "before_relaxation": {"source": "a calculated one from the Alexandria database", "space_group": "I4/mmm", "cell": {"a": 8.355, "c": 4.056}, "sites": [["Sc", "2a", 0, 0, 0], ["Zn", "8h", 0.3262, 0.3262, 0], ["Zn", "8i", 0.3406, 0, 0]]}}, "notes_on_the_results": {"notes": ["In a separate calculation of its elastic constants at 0 K, a strain lowered the structure's energy, so it came out mechanically unstable. These values are for it undistorted.", "The relaxed crystal is itself among the listed phases, one from Alexandria.", "No lower state came from starting with parallel or opposed spins."]}, "run_times": {"relaxation_and_ground_state": ["The learned potential PET-MAD, first guess at the structure, which DFT may not use (9 atoms): 8 s on 4 vCPUs (Intel Xeon).", "r²SCAN single point, 7 runs (9 atoms): from 9 s (81 k-points, spin-polarised) to 15 s (648 k-points) on 4 vCPUs (AMD EPYC), summing to 83 s.", "r²SCAN single point, 3 runs (18 atoms, spin-polarised, light settings): from 8 s (160 k-points) to 13 s (180 k-points) on 16 vCPUs (AMD EPYC), summing to 30 s.", "r²SCAN relaxation (9 atoms, 320 k-points, 5 steps): 18 s on 4 vCPUs (AMD EPYC).", "r²SCAN relaxation (9 atoms, 648 k-points, 4 steps): 9 s on 16 vCPUs (AMD EPYC).", "r²SCAN single point with band energies (9 atoms, 320 k-points, bands at 159 k-points): 9 s on 16 vCPUs (AMD EPYC).", "Together these used 20 vCPU-minutes."]}}